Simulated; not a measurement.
{"formula": "Y12Fe2In3", "space_group": "I4/mmm", "property": "altermagnetism and spin splitting", "method": {"name": "r²SCAN", "program": "dft", "known_error": "Its classing of a given order agreed with a second analysis for all 137 antiferromagnets in our tests, so it is as sure as the calculated order and structure."}, "notes": ["These values belong to the calculated collinear order, which may well not be the real one, and another order would have others.", "The remaining notes are on the crystal's structure and ground state.", "r²SCAN puts the magnetic metals Cr, Fe and Co too low in energy beside many of their compounds, so one that has been made can seem unstable, most of all where that element is among its competing phases.", "r²SCAN can give a metal moments that are too large, or that the real one lacks, and can choose the wrong order."], "caution": "The crystal's structure or ground state is in some doubt; see the notes after the results.", "values": {"is_altermagnet": false, "largest_spin_moment_within_a_sphere_μB": 2.42}, "structure": {"cell": {"a": 9.794, "c": 10.012}, "sites": [["Y", "8h", 0.3076, 0.3076, 0], ["Y", "16n", 0, 0.2483, 0.2026], ["Fe", "4e", 0, 0, 0.383], ["In", "2a", 0, 0, 0], ["In", "4c", 0, 0.5, 0]], "relaxed_in": "r²SCAN", "starting_structure": "a guess, made by putting other elements into another crystal's structure, and relaxing or resizing it with learned potentials"}, "ground_state": {"method": "r²SCAN", "program": "dft", "energy_above_hull_meV_per_atom": 24, "magnetic_order": "antiferromagnetic"}, "notes_on_the_results": {"notes": ["In the calculated order, spins are parallel out to 2.34 Å, and opposed in half of the Fe–Fe pairs at 7.42 Å and in none at 7.67 Å. The real crystal's pattern can be another.", "It isn't an altermagnet, since a translation takes one spin's atoms to the other's, which makes the two spins' bands the same at every k-point. None of the orders that were searched is one.", "The remaining notes are on the crystal's structure and ground state.", "In its magnetic order, a distortion strains the crystal by up to 0.2%, which is averaged out in the structure that is given."]}}